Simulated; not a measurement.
{"formula": "Hf3Pd4P4", "space_group": "Pm", "property": "plasma frequency and Fermi velocity", "method": {"name": "r²SCAN", "program": "The DFT code and BoltzTraP2 26.3.1", "known_error": "In our tests on 28 metals, its plasma frequencies missed the measured ones by 13% in the median and were mostly too high, most of all in the magnets Fe and FeSn, at 1.7 and 2.6 times the measured."}, "notes": ["BoltzTraP2 interpolated the bands from 2275 irreducible k-points. The sums over the Fermi surface are at 300 K, without spin–orbit coupling. The plasma frequency is Drude's, unscreened. All electrons are taken to have one mean free path λ, which isn't calculated. Correlations that make electrons heavier are left out."], "caution": "Some of these results are doubtful; see the notes after them.", "structure": {"cell": {"a": 6.479, "b": 3.777, "c": 7.454, "beta": 90.57}, "sites": [["Hf", "1a", 0, 0, 0], ["Hf", "1a", 0.4969, 0, 0.1454], ["Hf", "1b", 0.5706, 0.5, 0.5149], ["Pd", "1a", 0.3893, 0, 0.766], ["Pd", "1a", 0.8895, 0, 0.3927], ["Pd", "1b", 0.1832, 0.5, 0.2729], ["Pd", "1b", 0.6768, 0.5, 0.8882], ["P", "1a", 0.2929, 0, 0.4533], ["P", "1a", 0.8014, 0, 0.7022], ["P", "1b", 0.2755, 0.5, 0.9545], ["P", "1b", 0.7854, 0.5, 0.202]], "relaxed_in": "r²SCAN", "starting_structure": "a calculated one from the Open Quantum Materials Database"}, "values": {"plasma_frequency_eV": 1.08, "rms_fermi_velocity_1e5_m_per_s": 2.8, "resistivity_times_mean_free_path_1e-16_ohm_m2": 132, "lowest_plasma_frequency_eV": 0.87, "highest_plasma_frequency_eV": 1.24, "resistivity_times_mean_free_path_along_best_axis_1e-16_ohm_m2": 101, "resistivity_times_mean_free_path_along_worst_axis_1e-16_ohm_m2": 227}, "ground_state": {"method": "r²SCAN", "program": "dft", "energy_above_hull_meV_per_atom": 10, "magnetic_order": "none"}, "notes_on_the_results": {"notes": ["The plasma frequency is 1.24 eV at 19° from [101], 1.10 along b and 0.87 at 11° from [10−1], with a root mean square of 1.08. On their own k-mesh, these sums have 0.094 states per eV and atom at the Fermi level.", "The resistivity times λ is 101 × 10⁻¹⁶ Ω m² along b, 120 at 19° from [101] and 227 at 11° from [10−1], with a harmonic mean of 132.", "In this method it has few carriers, whose number rests on a slight overlap of the bands, so these figures are only rough."]}, "run_times": {"this_property": ["r²SCAN single point with band energies, 8 runs (11 atoms, 240 k-points): from 18 s (bands at 110 k-points) to 57 s (bands at 1,137 k-points) on 16 vCPUs (AMD EPYC), summing to 5.0 min.", "BoltzTraP2, band interpolation and Boltzmann transport, 4 runs (11 atoms, 4 bands): from 2 s (110 irreducible k-points) to 19 s (2,275 irreducible k-points) on 4 vCPUs (Intel Xeon), summing to 27 s.", "Together these used 82 vCPU-minutes."]}}